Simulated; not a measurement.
{"formula": "Rb3YSc2Te6", "space_group": "C2/m", "property": "refractive index and optical absorption", "method": {"name": "r²SCAN+rVV10 by independent particles, moved to HSE06's gap, without excitons, local fields, phonons or spin–orbit coupling", "program": "dft", "known_error": "In our tests on 54 crystals with direct gaps over 1.2 eV, it missed the refractive index measured below the gap by 3% on average, while Abbe numbers were about a quarter too high, and absorption near the edge was often only half the measured."}, "notes": ["If p, d or f levels of Te form a band edge, spin–orbit coupling mixes them, which can shrink the spread between polarisations.", "The onsets share the error of HSE06's gap. In our tests on 150 semiconductors to which it gave 1 to 4 eV, HSE06 missed the measured gap by 0.3 eV on average, and was up to about 1 eV too narrow in ionic ones.", "The remaining notes are on the crystal's structure and ground state.", "The gap in r²SCAN+rVV10 is typically 20 to 30% too narrow, by our tests.", "With spin–orbit coupling a gap in r²SCAN+rVV10 is usually too narrow, so it needn't be nearer the real one than the gap without."], "caution": "Some of these results are doubtful; see the notes after them.", "structure": {"cell": {"a": 7.563, "b": 13.097, "c": 8.775, "beta": 106.71}, "sites": [["Rb", "2a", 0, 0, 0], ["Rb", "4g", 0, 0.3374, 0], ["Y", "2d", 0, 0.5, 0.5], ["Sc", "4h", 0, 0.1672, 0.5], ["Te", "4i", 0.2196, 0, 0.6937], ["Te", "8j", 0.2376, 0.3276, 0.6955]], "relaxed_in": "r²SCAN+rVV10", "starting_structure": "a calculated one from the Alexandria database"}, "values": {"refractive_index_at_long_wavelengths": 2.54, "electronic_permittivity": 6.44, "refractive_index_at_589_nm": 2.91, "refractive_index_at_589_nm_by_polarisation": {"perpendicular to the ab plane": 2.64, "along b": 3.04, "along a": 3.04}, "birefringence_at_long_wavelengths": 0.191, "birefringence_at_589_nm": 0.402, "abbe_number": null, "onset_of_direct_absorption_at_1_per_μm_eV": 2.44, "onset_above_band_gap_eV": 0.72, "onset_of_direct_absorption_at_10_per_μm_eV": 2.56, "direct_absorption_at_589_nm_per_μm": 0, "efficiency_of_an_ideal_solar_cell_0.5_μm_thick_by_direct_absorption_percent": 8.8}, "ground_state": {"method": "r²SCAN+rVV10", "program": "dft", "energy_above_hull_meV_per_atom": 5, "magnetic_order": "none"}, "notes_on_the_results": {"notes": ["Every transition is moved up by 0.61 eV, which makes the least direct gap 2.44 eV, as in HSE06. The band gap in HSE06 is 1.73 eV, and without phonons nothing is absorbed between the two.", "The transition across r²SCAN+rVV10's least direct gap, at Γ, is allowed: its Kane energy 2|p|²/m is 2.00 eV, as a mean over polarisations. Several states lie at each end, and the Kane energy is summed over those at one end.", "Some polarisation reaches 1 per μm at 2.44 eV, and at 2.76 eV all of them do, a spread of 0.32 eV. The first polarisation lies along a and the last perpendicular to the ab plane, 89° apart.", "Up to 9 eV, the mean ε₂, smoothed by 0.1 eV, has peaks of 8.2 at 3.1 eV, 8.2 at 4.5 eV, 6.3 at 5.7 eV and 6.6 at 6.6 eV.", "The mean index rises by 0.6785 from 656 to 486 nm, for an Abbe number of 2.8, which doesn't count, since the crystal absorbs at or near those wavelengths.", "Sunlight (AM1.5G) offers 21.7 mA/cm² above the band gap of 1.73 eV, of which a film 500 nm thick on a mirror, with no reflection at its front, absorbs 6.9 by direct transitions. With only the radiative loss of a perfect absorber with that gap, a film's efficiency would be 8.8%. With so indirect a gap a real film also absorbs with a phonon's help, as silicon does, and could be far more efficient.", "Spin–orbit coupling, which is left out, narrows the least direct gap by 0.33 eV, and may move the onsets by as much. A solar cell's efficiency could be far from this one."]}, "run_times": {"this_property": ["HSE06 single point with band energies (12 atoms, 36 k-points, bands at 4 k-points): 30 s on 32 vCPUs (Intel Xeon).", "r²SCAN+rVV10 single point with independent-particle optics (12 atoms, 45 k-points, 165 bands, k·p interpolation between the k-points): 1.8 min on 4 vCPUs (Intel Xeon).", "r²SCAN+rVV10 single point with independent-particle optics (12 atoms, 45 k-points, 1 k-point for the optics, 40 empty bands): 49 s on 4 vCPUs (Intel Xeon).", "Together these used 27 vCPU-minutes."]}}